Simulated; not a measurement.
{"formula": "CoSb2F12", "space_group": "P-1", "property": "band gap and magnetic moments under pressure", "method": {"name": "r²SCAN+U+rVV10 (U = 2.3 eV on Co), from cells of slightly less and more volume with the shape and atoms relaxed, at 0 K", "program": "dft", "known_error": "In our tests of r²SCAN on nine mostly stiff crystals without moments, the gap's dE/d ln V was on average 1.0 eV from the measured one and its dE/dP 7 meV per GPa, though a soft crystal's error per GPa can be many times that, and those tests say nothing of a magnet's slopes."}, "notes": ["Its molecules, chains or layers are only weakly bound to one another, so the modulus, and any slope per GPa, is rough.", "The slopes leave out spin–orbit coupling, which can change them.", "The remaining notes are on the crystal's structure and ground state.", "In our tests on five chlorides and bromides, the gap in r²SCAN with a U was up to 1.5 eV too narrow. We have tested no fluoride, whose gap may be several eV too narrow.", "r²SCAN+U+rVV10 can choose the wrong magnetic order, or give one to a crystal that really has none."], "structure": {"cell": {"a": 4.948, "b": 5.365, "c": 8.515, "alpha": 74.48, "beta": 89.87, "gamma": 62.85}, "sites": [["Co", "1a", 0, 0, 0], ["Sb", "2i", 0.2616, 0.5109, 0.7323], ["F", "2i", 0.0354, 0.2583, 0.4499], ["F", "2i", -0.0016, 0.7318, 0.8698], ["F", "2i", 0.0683, 0.2626, 0.7987], ["F", "2i", 0.463, 0.7441, 0.061], ["F", "2i", 0.453, 0.7439, 0.7138], ["F", "2i", 0.4606, 0.7458, 0.3699]], "relaxed_in": "r²SCAN+U+rVV10 (U = 2.3 eV on Co)", "starting_structure": "a guess, made by putting other elements into another crystal's structure, and relaxing or resizing it with learned potentials"}, "values": {"gap_slope_with_pressure_meV_per_GPa": -42.5, "gap_slope_with_log_volume_eV": 1.19, "least_direct_gap_slope_with_log_volume_eV": 1.18, "log_moment_slope_with_log_volume": -0.01, "hydrostatic_bulk_modulus_GPa": 27.9}, "ground_state": {"method": "r²SCAN+U+rVV10", "program": "dft", "energy_above_hull_meV_per_atom": 0, "band_gap_eV": 3.72, "band_gap_with_spin_orbit_eV": 3.72, "magnetic_order": "antiferromagnetic"}, "notes_on_the_results": {"notes": ["With 2% less and more volume (steps of 0.02 in ln V), and the shape and atoms relaxed, in the same magnetic order, the pressure changes by +0.62 and −0.50 GPa, which is a bulk modulus of 27.9 GPa. Each 1% of volume changes a by 0.41%, b by 0.21% and c by 0.42%, and the angles too.", "The r²SCAN+U+rVV10 gap changes by −25 meV when squeezed and by +22 meV when stretched, so dE/d ln V is 1.19 eV and dE/dP is −42.5 meV per GPa.", "The gap stays direct, so the least direct gap has nearly the same slope.", "The integral of the spin density's size, which is 0.20 μB per atom, changes by +0.02% when squeezed and by −0.02% when stretched, so d ln m/d ln V is −0.01."]}, "run_times": {"this_property": ["r²SCAN+U+rVV10 relaxation in a fixed cell, 11 runs (30 atoms, 120 k-points, spin-polarised): from 44 s (1 step) to 2.5 min (5 steps) on 16 vCPUs, summing to 19 min.", "r²SCAN+U+rVV10 single point with band energies, 3 runs (30 atoms, 120 k-points, bands at 67 k-points, spin-polarised): 46 to 58 s each on 16 vCPUs (AMD EPYC), summing to 2.5 min.", "Together these used 5.6 vCPU-hours."]}}